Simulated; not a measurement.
{"formula": "La6CoTe2", "space_group": "P-62m", "property": "magnetic ground state among collinear orders", "method": {"name": "r²SCAN+rVV10", "program": "dft", "known_error": "On metals of V to Ni other than oxides and halides in our tests, it told rightly whether a magnet has a net moment or is an antiferromagnet in 82 of 96, made strong magnets' net moments 14% too large on average, and gave moments to 13 of 22 that have no magnetic order. Its competing phases and elements may have used any of our builds. Put on one zero, their energies agreed within 0.13 meV per atom in nine of ten, but about one magnetic run in fifty ended in another state."}, "notes": ["The moments are spins alone, and a site's is that within a sphere whose radius is about 0.4 of its atom's shortest bond.", "A label such as La1 counts that element's sites, in the structure's order.", "The values with spin–orbit coupling rest on a further run, with no atom moved and the spins started along c. All the others leave it out.", "Plain r²SCAN's moments in the antiferromagnetic metals that we tested were about right where the measured ones are large, but 1 to 2 μB too high where those are about 2 μB or less. Plain r²SCAN also gives moments, small or large, to many metals that have no magnetic order."], "caution": "Some of these results are doubtful; see the notes after them.", "structure": {"cell": {"a": 8.778, "c": 4.016}, "sites": [["La", "3f", 0.4154, 0, 0], ["La", "3g", 0.7668, 0, 0.5], ["Co", "1a", 0, 0, 0], ["Te", "2d", "1/3", "2/3", 0.5]], "relaxed_in": "r²SCAN+rVV10", "starting_structure": "a calculated one from the Alexandria database"}, "values": {"magnetic_order": "antiferromagnetic", "kind_of_order_is_decided_in_this_method": false, "net_moment_μB_per_formula_unit": 0.0, "site_moments_μB": {"La1": [0.1, -0.1], "La2": [0.07, -0.07, 0.03, -0.03], "Co": [0.17, -0.17]}, "with_spin_orbit": {"sizes_of_spin_moments_μB": {"La": {"from": 0.01, "to": 0.16}, "Co": {"from": 0.15, "to": 0.39}}, "net_spin_moment_μB_per_formula_unit": 0.23}, "without_it_on_the_same_k_points": {"sizes_of_spin_moments_μB": {"La": {"from": 0.05, "to": 0.15}, "Co": 0.22}, "net_spin_moment_μB_per_formula_unit": 0.0}, "list_of_orders": [{"order": "the ground state's order (spins opposed in none of the Co–Co pairs at 4.02 Å and 2/3 at 8.77 Å)", "energy_meV_per_magnetic_atom": -1.3}, {"order": "parallel spins", "energy_meV_per_magnetic_atom": 0}, {"order": "spins opposed in all of the Co–Co pairs at 4.02 Å and 2/3 at 8.77 Å (0.7 μB on Co)", "energy_meV_per_magnetic_atom": 0.2}, {"order": "spins opposed in all of the Co–Co pairs at 4.02 Å and 1/3 at 8.77 Å (0.5 μB on Co)", "energy_meV_per_magnetic_atom": 3.9}]}, "ground_state": {"method": "r²SCAN+rVV10", "program": "dft", "energy_above_hull_meV_per_atom": 37}, "notes_on_the_results": {"notes": ["By their coarse meshes of k-points, the list's energies can be several meV off.", "The magnetic order is undecided, since the lowest states are too close to rank with confidence. One of them has a net moment of 0.9 μB per formula unit, and the values are for another. Spins are opposed in 2/3 of the Co–La1 pairs at 3.65 Å and in none of the Co–Co pairs at 4.02 Å. The spins form alternating (100) layers, 1.3 to 3.2 Å apart. DFT often gives a metal weak moments that the real one lacks, so this one's may not be real.", "This is the lowest state found from six collinear starts. The list's distances and energies, per magnetic atom, are from rougher runs with fewer k-points, on the structure relaxed from parallel spins. With the two compared states relaxed and with the full k-points, this state lies 1.8 meV per magnetic atom below parallel spins. The list leaves out further states, from +4.5 up. The atoms that count as magnetic here are half of the La and all of the Co.", "In its magnetic order, a distortion strains the crystal by up to 0.2% and shifts atoms by up to 0.03 Å, which is averaged out in the structure that is given."]}}